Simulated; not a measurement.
{"formula": "MnPd3Zn4", "space_group": "P4/mmm", "property": "relaxed structure and formation energy", "method": {"name": "r²SCAN", "program": "dft", "known_error": "On magnetic metals in our tests, it missed measured formation enthalpies by 0.08 eV per atom and volumes by 2% on average. Its competing phases and elements may have used any of our builds. Put on one zero, their energies agreed within 0.13 meV per atom in nine of ten, but about one magnetic run in fifty ended in another state."}, "notes": ["A learned potential took the relaxation's first steps, and DFT finished it. No distortion of lower symmetry was looked for, except any that an order of spins or orbitals brings, so the crystal may be unstable against one.", "The hull is built from a list of measured and predicted phases of these elements, in the same method. Most of those were relaxed by a learned potential and then loosely by DFT, which in a few left the potential's cell as it was.", "In our tests the cohesive energies of 22 transition metals missed by 0.4 eV per atom on average, and a compound carries its elements' errors in proportion.", "The states at the Fermi level are averaged over about 0.1 eV.", "A label such as Pd1 counts that element's sites, in the structure's order.", "The formation energy is relative to antiferromagnetic δ-Mn (lower in r²SCAN than its usual form), fcc Pd (ferromagnetic in r²SCAN, unlike the real metal; the moments lower that metal by about 10 meV per Pd atom) and hcp Zn.", "Our list of phases has no other structure of this formula, so none was compared.", "r²SCAN can give a metal moments that are too large, or that the real one lacks, and can choose the wrong order."], "caution": "Some of these results are doubtful; see the notes after them.", "structure": {"cell": {"a": 3.077, "c": 11.866}, "sites": [["Mn", "1a", 0, 0, 0], ["Pd", "1b", 0, 0, 0.5], ["Pd", "2g", 0, 0, 0.2499], ["Zn", "2h", 0.5, 0.5, 0.1283], ["Zn", "2h", 0.5, 0.5, 0.3749]], "relaxed_in": "r²SCAN", "before_relaxation": {"source": "a calculated one from the Alexandria database", "space_group": "P4/mmm", "cell": {"a": 3.131, "c": 11.665}, "sites": [["Mn", "1a", 0, 0, 0], ["Pd", "1b", 0, 0, 0.5], ["Pd", "2g", 0, 0, 0.2449], ["Zn", "2h", 0.5, 0.5, 0.1217], ["Zn", "2h", 0.5, 0.5, 0.373]]}}, "values": {"formation_energy_eV_per_atom": -0.455, "energy_above_hull_meV_per_atom": 22, "cohesive_energy_eV_per_atom": 3.13, "band_gap_eV": 0.0, "states_at_fermi_level_per_eV_per_atom": 0.37, "unenhanced_sommerfeld_coefficient_mJ_per_K2_per_mol_of_atoms": 0.86, "density_g_per_cm3": 9.4, "volume_Å3_per_atom": 14.04, "magnetic_order": "antiferromagnetic", "kind_of_order_is_decided_in_this_method": true, "net_moment_μB_per_formula_unit": 0.0, "dimensions_of_bonding": 3, "is_polar": false, "nearest_neighbours_Å": {"Pd–Zn": 2.61, "Mn–Zn": 2.66}, "neighbours": {"Mn": "8 Zn at 2.66 Å, 2 Pd at 2.97 Å and 4 Mn at 3.08 Å", "Pd1": "8 Zn at 2.63 Å and 6 Pd (2 at 2.97 and 4 at 3.08 Å)", "Pd2": "8 Zn (4 at 2.61 and 4 at 2.63 Å), 1 Mn at 2.97 Å and 5 Pd (1 at 2.97 and 4 at 3.08 Å)", "Zn1": "4 Pd at 2.61 Å, 4 Mn at 2.66 Å and 6 Zn (1 at 2.93, 1 at 3.04 and 4 at 3.08 Å)", "Zn2": "8 Pd at 2.63 Å and 6 Zn (1 at 2.93, 1 at 2.97 and 4 at 3.08 Å)"}, "lowest_mixture_of_other_formulas": [{"formula": "PdZn", "space_group": "P4/mmm", "share_of_atoms": 0.562, "formation_energy_eV_per_atom": -0.596, "structure_is_from": "the Materials Project"}, {"formula": "PdZn3", "space_group": "I4/mmm", "share_of_atoms": 0.25, "formation_energy_eV_per_atom": -0.376, "structure_is_from": "the Materials Project"}, {"formula": "Mn4PdZn", "space_group": "P4/mmm", "share_of_atoms": 0.188, "formation_energy_eV_per_atom": -0.253, "structure_is_from": "our own calculations"}], "energy_above_that_mixture_meV_per_atom": 22}, "notes_on_the_results": {"notes": ["In a separate calculation of its elastic constants at 0 K, a strain lowered the structure's energy, so it came out mechanically unstable. These values are for it undistorted.", "Against the structure on which the magnetic orders were first compared, the lowest one's relaxation strains the crystal by up to 3.3%."]}, "run_times": {"relaxation_and_ground_state": ["The learned potential PET-OMat, first guess at the structure, which DFT may not use (8 atoms): 12 s on 4 vCPUs (AMD EPYC).", "r²SCAN single point, 7 runs (spin-polarised): from 9 s (8 atoms, 98 k-points) to 27 s (8 atoms, 726 k-points) on 4 vCPUs (AMD EPYC), summing to 2.1 min.", "r²SCAN single point, 5 runs (spin-polarised): from 10 s (16 atoms, 144 k-points, light settings) to 26 s (16 atoms, 512 k-points) on 16 vCPUs (AMD EPYC), summing to 89 s.", "r²SCAN relaxation, 3 runs (spin-polarised): from 12 s (8 atoms, 324 k-points, 6 steps) to 40 s (16 atoms, 512 k-points, 5 steps) on 16 vCPUs (AMD EPYC), summing to 71 s.", "r²SCAN single point (16 atoms, 484 k-points, spin-polarised): 1.9 min on 16 vCPUs (AMD EPYC).", "r²SCAN single point with band energies (16 atoms, 512 k-points, bands at 127 k-points, spin-polarised): 41 s on 16 vCPUs (AMD EPYC).", "Together these used 94 vCPU-minutes."]}}